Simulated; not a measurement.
{"formula": "BaO", "space_group": "Fm-3m", "property": "the elastic constants, and the bulk, shear and Young's moduli", "method": {"name": "small strains, starting from the crystal as relaxed in PBEsol", "program": "our DFT code", "run_in": "PBEsol", "as_run": ["Our DFT code strained the relaxed crystal, in PBEsol."], "in_general": "The cell is strained slightly along each independent direction, its atoms are relaxed, and the elastic constants are read from the stresses, in the ground state's own method and magnetic order. The moduli are Hill's means for a dense polycrystal at 0 K. They say how a perfect crystal gives at first, and nothing of when it yields or breaks. Our DFT code, VASP or ABINIT gives the forces and stresses, and our own scripts fit the constants to them. Outside our DFT code they also relax the atoms, and they correct VASP's stress for its cutoff."}, "notes": ["Our DFT code strained the relaxed crystal, in PBEsol."], "structure": {"cell": {"a": 5.49}, "sites": [["Ba", "4a", 0, 0, 0], ["O", "4b", 0.5, 0.5, 0.5]], "relaxed_in": "PBEsol", "starting_structure": "a measured one from the Crystallography Open Database"}, "values": {"bulk_modulus_in_GPa": 78, "shear_modulus_in_GPa": 38, "Young's_modulus_in_GPa": 97}, "notes_on_the_results": {"notes": ["Elastic constants in GPa (atoms relaxed under strains of about 1%): C₁₁ = 135, C₁₂ = 49.2, C₄₄ = 34.3.", "A polycrystal, by Hill's mean: bulk modulus 77.9 GPa, shear modulus 37.6 GPa, Young's modulus 97.2 GPa, Poisson's ratio 0.29."]}, "run_times": {"this_calculation": ["Our DFT code, PBEsol relaxation in a fixed cell for the elastic constants, 2 runs (2 atoms, 432 k-points, 1 step): 1 to 8 s each on 4 vCPUs (Intel Xeon)."]}}